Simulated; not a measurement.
{"formula": "Ca5Pt2", "space_group": "C2/c", "property": "surface energy and work function", "of": {"face": "(0 0 1)", "termination": "half a plane of Ca, with Ca at 0.55 Å and CaPt at 1.26 Å beneath it as cut"}, "method": {"name": "r²SCAN on a slab", "program": "dft", "known_error": "In our r²SCAN tests, work functions were 0.2 eV too low on average and up to 0.7 (37 faces of 16 crystals), and five elements' mean surface energies within 21% of measurement; compounds' are untested."}, "notes": ["The surface stress is rough: in our test on one face of a metal, it went from 0.8 to 1.9 N/m with the mesh and the thickness.", "The cut leaves half of one plane on each side, and a face that ends in a whole plane can have very different values.", "The cut breaks 11.1 Ca–Ca (3.47 to 3.75 Å) and 11.1 Ca–Pt (2.87 to 3.06 Å) bonds per nm², for the two new faces together.", "The slab is bare and stoichiometric. A learned potential (PET-OMat) chose its cut and starting positions, from which r²SCAN relaxed it. A reconstruction may have been missed, and no other thickness was tried.", "The values leave out spin–orbit coupling."], "values": {"surface_energy_J_per_m2": 0.81, "work_function_eV": 2.76, "tensile_surface_stress_averaged_over_directions_N_per_m": 0.8, "outer_atoms_move_out_from_slab_middle_A": {"Ca": -0.24}}, "structure": {"cell": {"a": 16.141, "b": 6.672, "c": 7.614, "beta": 97.49}, "sites": [["Ca", "4e", 0, 0.0713, 0.25], ["Ca", "8f", 0.0891, 0.3935, 0.9173], ["Ca", "8f", 0.2169, 0.078, 0.3223], ["Pt", "8f", 0.111, 0.2142, 0.5838]], "relaxed_in": "r²SCAN", "starting_structure": "a calculated one from the Materials Project", "slab": {"atoms": 56, "thickness_A": 15.1, "surface_cell": {"a": 6.67, "b": 16.14, "gamma": 90.0}}}, "ground_state": {"method": "r²SCAN", "program": "dft", "energy_above_hull_meV_per_atom": 0, "magnetic_order": "none"}, "notes_on_the_results": {"notes": ["Another cut of this face gives 0.76 J/m², as the mean of its two sides.", "Another cut of this face gives 0.79 J/m², as the mean of its two sides."]}, "run_times": {"this_property": ["The learned potential PET-OMat, first guess at the structure, which DFT may not use (14 atoms): 13 s on 4 vCPUs (AMD EPYC).", "The learned potential PET-OMat, screening and relaxations of candidate slabs, 3 runs (at most 112 atoms): from 46 s (1 face) to 4.5 min (15 faces) on 16 vCPUs, summing to 6.7 min.", "r²SCAN relaxation in a fixed cell, 5 runs (cell with vacuum): from 36 s (28 atoms, 30 k-points, 3 steps) to 5.0 min (56 atoms, 15 k-points, 5 steps) on 16 vCPUs (AMD EPYC), summing to 14 min.", "r²SCAN single point, 9 runs: from 43 s (14 atoms, 648 k-points) to 5.7 min (56 atoms, 35 k-points, cell with vacuum) on 16 vCPUs (AMD EPYC), summing to 23 min.", "Together these used 12 vCPU-hours.", "These runs were for 5 cuts of its faces together."]}}